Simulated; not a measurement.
{"subject": "Diffusion of one Mo adatom on Al(111) with Ge in a quarter of its top layer", "series": ["Adatoms on Al(111) with Ge in a quarter of its top layer, in which the adatom changes", "Mo adatoms on Al(111), with a solute in a quarter of its top layer, in which the solute changes"], "substrate": "The cell has Al₆₀Ge₄ and one adatom, in 11.28 × 11.28 Å at 60°, and is 22.4 Å high. It was cut from the fcc crystal (a = 3.990 Å in r²SCAN+rVV10), with close-packed rows along x, and its lowest 32 atoms are held. The added element's arrangement is a chosen model, p(2×2), and wasn't compared with others, such as mixed, clustered or misfitted ones. The clean slab was relaxed in each semilocal method, also from one random shake, which found nothing lower by over 0.02 eV. No other reconstruction was tried, whatever the real face does.", "method": {"r²SCAN+rVV10": "Plane-wave PAW in the DFT code, with a cutoff of 450 eV (the middle of a smooth one), 3 × 3 k-points centred on Γ, Gaussian smearing of 0.15 eV extrapolated to zero, and a dipole correction. Spin is collinear, with a free moment. Each site and saddle is converged to 0.03 eV/Å on DFT's own forces, and each saddle's DFT curvature along its path is negative or nearly zero, unless a doubt says otherwise. Forces had an SCF tolerance of 1e-6 eV an atom, which is looser than the default. Each energy had the default, and the program's search for lower electronic states.", "PBEsol": "Converged in the same way at its own lattice constant (+0.6%), with a cutoff of 420 eV. Its points began at r²SCAN+rVV10's, and it had no search of its own for other sites or paths.", "RPBE": "Converged in the same way at its own lattice constant (+1.9%), with a cutoff of 420 eV. r²SCAN+rVV10's points didn't give its barriers, so it had a search of its own, from those paths.", "search": "The learned potential PET-MAD-S v1.6.0, corrected to this case's 76 r²SCAN+rVV10 points, proposed the structures. From 9 unlike places it found 2 sites and traced 4 paths between sites, and 5 exchanges with one surface atom, of which DFT followed the lowest if it came within about 0.6 eV of the hops. Every energy here is DFT's, but which sites a saddle joins, and the stability of each point in other directions, rest on that corrected potential.", "left_out": "The energies have no zero-point or thermal part, and no spin–orbit coupling. The cell is neutral, and the surface has no defects but those named."}, "known_errors": ["No measurement on a strained, capped, alloyed or partly covered metal was compared. Against 87 measured barriers on flat faces, mostly of metals, r²SCAN+rVV10's median error is 26% (0.08 eV), more often too high than too low, which misses our mark of 20%. Between cases that share an adatom or a substrate and differ by over 0.1 eV, it has the right order in 169 of 186 pairs, with a mean error of 47% of the mean difference. The measurements have errors too, and those of different laboratories sometimes differ severalfold. On the 67 that all three have, the median errors are 25% in r²SCAN+rVV10, 26% in PBEsol and 19% in RPBE.", "Against 26 measured adsorption energies of metal atoms, nearly all on metals, r²SCAN+rVV10's median error is 26% (0.53 eV; always guessing the measured median gives 15%), and it binds too strongly in 21. That misses our mark of 10%.", "A harder search from other starts, begun on another potential, was made for 24 random cases of this sort. It changed none of 31 barriers by over 0.03 eV, and 2 more had a value in only one of the searches. Rearranged structures are only met by chance, and it met one over 0.1 eV below the usual search's lowest in 1 of those cases. In one its lowest site was 1.6 eV (20%) higher.", "In 15 random cases on flat metals, two more layers with a finer k-mesh and more vacuum changed barriers by a mean of 0.01 eV (2% of their mean size) and at most 0.03 eV, and adsorption energies by a mean of 0.04 eV (1% or less of their mean size) and at most 0.14 eV. In 1 case the larger cell gave no barrier. In one more the two cells' lowest sites were unlike structures, 2.8 eV apart.", "In 11 random cases on flat metals, a wider cell changed barriers by a mean of 0.01 eV (3% of their mean size) and at most 0.07 eV, and adsorption energies by a mean of 0.04 eV (1% of their mean size) and at most 0.11 eV. In one more the two cells' lowest sites were unlike structures, 1.1 eV apart."], "meanings": "An adsorption energy is from the clean slab and the free atom, and is negative where the atom binds. A barrier for hopping is the highest saddle on the lowest route that was found from the adatom's lowest site to a copy of it, less that site's energy. A structure counts as rearranged, and not as a site, if an atom of the slab has left its place, or if the adatom lies over 2 Å below where it would touch the slab from above (by covalent radii). In an exchange the adatom takes a surface atom's place, and that atom becomes the adatom. Its barrier also counts from the lowest site.", "doubts": ["Some of these results are doubtful; see the notes after them."], "energies_eV": {"barrier for hopping, in the easiest direction": {"r²SCAN+rVV10": 0.323, "PBEsol": 0.432}, "barrier for exchange with a surface atom": {"r²SCAN+rVV10": 0.054}, "adsorption energy": {"r²SCAN+rVV10": -2.866, "PBEsol": -4.108, "RPBE": -2.93}, "energy after an exchange, from the adatom's lowest site": {"r²SCAN+rVV10": -2.334}, "adsorption energy in the rearranged structure": {"r²SCAN+rVV10": -5.815}}, "not_found": ["RPBE has no barrier for hopping in the easiest direction, as the paths that were tried lead down into a rearranged structure.", "PBEsol has no barrier for exchange with a surface atom, as it puts the saddle's structure 0.002 eV below the site's."], "agreement_between_methods": ["The barrier for hopping spans 0.109 eV among these 2 methods, or 29% of their mean size.", "The adsorption energy spans 1.242 eV among these 3 methods, or 38% of their mean size.", "They agree on the sign of each energy that more than one of them gives."], "rates_per_second": {"about": "At 25, 100, 250 and 400 °C, for crossing one copy of that saddle from the site that its barrier counts from, by transition-state theory with no tunnelling or recrossing. The prefactors haven't been checked against measurements, and an error of 0.1 eV in a barrier changes a rate 49-fold at 25 °C and 5.6-fold at 400 °C.", "hopping, in the easiest direction": {"prefactor": "6.2e12, 7.8e12, 1.1e13, 1.4e13 (assumed to be kT/h, so these rates may be tenfold off or more)", "r²SCAN+rVV10": "2.2e7, 3.4e8, 8.4e9, 5.4e10", "PBEsol": "3.1e5, 1.1e7, 7.5e8, 8.2e9", "fastest_over_slowest": "70, 30, 11, 6.5"}, "exchange with a surface atom": {"prefactor": "6.2e12, 7.8e12, 1.1e13, 1.4e13 (assumed to be kT/h, so these rates may be tenfold off or more)", "note": "The barrier is under 3 kT from 25 °C in r²SCAN+rVV10. The motion is then no longer by separate hops, and the rate is only a scale.", "r²SCAN+rVV10": "7.6e11, 1.5e12, 3.3e12, 5.5e12"}}, "routes_in_r²SCAN+rVV10": {"barrier for hopping, in the easiest direction": "Routes of this height span the whole plane. On the corrected potential one of them has 3 moves, of 2.2, 1.3 and 2.2 Å, and advances by (-2.8, 4.9) Å.", "barrier for exchange with a surface atom": "On the corrected potential the Al atom that is pushed out ends 3.2 Å from where the adatom was."}, "sites_and_saddles_in_r²SCAN+rVV10": {"lowest site": {"place": "0.5 Å from an hcp hollow (above an atom of the second layer)", "nearest_neighbours_A": "1 Ge at 2.38, 2 Al at 2.51", "height_over_the_clean_slab's_outermost_atom_A": 1.4, "most_displaced_atom_of_the_slab": "Ge, by 0.63 Å", "adatom's_Hirshfeld_moment_muB": 1.79, "cell's_moment_muB": 1.89, "change_in_the_work_function_eV": -0.25, "atoms_around_the_adatom_A": "Mo 0.00 0.00 0.00; Ge 1.45 0.84 -1.69; Al -2.05 0.46 -1.38; Al -0.62 -2.01 -1.38; Al -0.43 2.67 -1.13; Al 2.10 -1.70 -1.14; Al -0.45 -0.26 -3.68"}, "saddle of the hop": {"energy_over_the_lowest_site_eV": 0.323, "place": "0.5 Å from an fcc hollow (above no atom of the second layer)", "nearest_neighbours_A": "1 Al at 2.44, 1 Ge at 2.51, 1 Al at 2.53", "height_over_the_clean_slab's_outermost_atom_A": 1.56, "most_displaced_atom_of_the_slab": "Al, by 0.49 Å", "adatom's_Hirshfeld_moment_muB": 2.34, "cell's_moment_muB": 2.34, "change_in_the_work_function_eV": -0.25, "adatom's_rough_share_of_the_motion_along_the_path": 0.41, "atoms_around_the_adatom_A": "Mo 0.00 0.00 0.00; Al -1.35 -0.82 -1.86; Ge 2.06 -0.51 -1.34; Al 0.63 1.91 -1.54; Al -2.13 1.69 -1.22; Al 0.43 -2.81 -1.37; Al -0.96 0.97 -3.90; Al 0.44 -1.47 -3.90"}, "saddle of the exchange": {"energy_over_the_lowest_site_eV": 0.054, "nearest_neighbours_A": "1 Ge at 2.37, 2 Al at 2.46", "height_over_the_clean_slab's_outermost_atom_A": 1.2, "most_displaced_atom_of_the_slab": "Ge, by 0.70 Å", "adatom's_Hirshfeld_moment_muB": 1.46, "cell's_moment_muB": 1.62, "change_in_the_work_function_eV": -0.23, "adatom's_rough_share_of_the_motion_along_the_path": 0.15, "atoms_around_the_adatom_A": "Mo 0.00 0.00 0.00; Ge 1.71 0.98 -1.32; Al -0.46 -2.16 -1.08; Al -2.10 0.68 -1.08; Al -0.26 -0.15 -2.93; Al 2.21 -1.64 -1.03; Al -0.31 2.74 -1.03; Al -3.30 -1.91 -1.21"}, "end of the exchange": {"energy_over_the_lowest_site_eV": -2.334, "nearest_neighbours_A": "1 Al at 2.55, 1 Al at 2.65, 1 Al at 2.68, 1 Al at 2.70, 1 Ge at 2.71, 2 Al at 2.76, 2 Al at 2.77", "height_over_the_clean_slab's_outermost_atom_A": -0.21, "most_displaced_atom_of_the_slab": "Al, by 2.33 Å, with its neighbours 1 Mo at 2.55, 1 Ge at 2.58 Å", "place": "in the place of the atom that it pushed out", "adatom's_Hirshfeld_moment_muB": 0.0, "change_in_the_work_function_eV": -0.02, "atoms_around_the_adatom_A": "Mo 0.00 0.00 0.00; Al -0.77 -1.14 2.15; Al -0.04 1.55 -2.15; Al 1.35 -0.89 -2.14; Al -1.41 -0.89 -2.11; Ge 1.36 2.34 0.18; Al -1.41 2.36 0.14; Al 2.75 -0.05 0.15; Al 1.28 -2.45 0.16; Al -2.76 -0.10 0.16; Ge -1.52 -2.68 0.22; Al 2.82 1.55 -2.15; Al -2.88 1.56 -2.16; Al -0.04 -3.39 -2.14"}, "other site 1": {"energy_over_the_lowest_site_eV": 0.175, "place": "a bridge", "nearest_neighbours_A": "2 Al at 2.48, 1 Ge at 2.63, 1 Al at 2.69", "height_over_the_clean_slab's_outermost_atom_A": 1.71, "most_displaced_atom_of_the_slab": "Ge, by 0.44 Å", "adatom's_Hirshfeld_moment_muB": 2.33, "cell's_moment_muB": 2.31, "change_in_the_work_function_eV": -0.34, "atoms_around_the_adatom_A": "Mo 0.00 0.00 0.00; Al -0.82 -1.47 -1.82; Al 0.87 1.44 -1.82; Ge 1.96 -1.13 -1.34; Al -1.94 1.12 -1.49; Al -0.65 0.38 -4.03; Al 0.76 -3.75 -1.73; Al 3.62 1.22 -1.73"}, "rearranged structure": {"energy_over_the_lowest_site_eV": -2.949, "place": "beneath the surface", "nearest_neighbours_A": "1 Al at 2.50, 2 Al at 2.61, 1 Al at 2.66, 1 Al at 2.67, 1 Al at 2.69, 1 Ge at 2.80, 1 Al at 2.85, 1 Ge at 2.95", "height_over_the_clean_slab's_outermost_atom_A": -0.34, "most_displaced_atom_of_the_slab": "Ge, by 2.13 Å, with its neighbours 1 Al at 2.54, 1 Al at 2.59, 1 Al at 2.71, 1 Al at 2.78, 1 Mo at 2.80, 1 Al at 2.89 Å", "adatom's_Hirshfeld_moment_muB": 0.0, "change_in_the_work_function_eV": 0.32, "atoms_around_the_adatom_A": "Mo 0.00 0.00 0.00; Al 0.90 -0.88 -2.16; Al -0.01 2.56 0.46; Al -2.32 1.13 0.41; Al 2.28 -1.36 0.22; Al -0.61 1.62 -2.03; Al -1.88 -1.88 0.44; Ge 2.10 1.32 1.28; Al -1.93 -0.73 -1.96; Ge 0.33 -2.50 1.53; Al 2.17 1.53 -1.42; Al -0.65 -3.21 -1.99"}}, "in_the_other_searches": {"RPBE": {"lowest site": {"place": "0.5 Å from an hcp hollow (above an atom of the second layer)", "nearest_neighbours_A": "1 Ge at 2.40, 2 Al at 2.51, 2 Al at 2.86", "size_of_the_adatom's_moment_muB": 0.38}}}, "clean_surface": {"work_function_eV": {"r²SCAN+rVV10": 4.2, "PBEsol": 4.16, "RPBE": 4.0}}, "free_atom": {"moment_muB": {"r²SCAN+rVV10": 6.0, "PBEsol": 6.0, "RPBE": 6.0}}, "notes_on_the_results": {"doubts": ["The search met a structure in which the atom has gone beneath the surface, or displaced or reacted with its atoms, and which is 2.95 eV lower in r²SCAN+rVV10 and 3.11 eV lower in RPBE. So any barriers are those of a metastable adatom, and the barrier to that structure, which wasn't calculated, may be lower.", "The methods give the adatom unlike spins at its lowest site, with 1.8 μB in r²SCAN+rVV10, 0.0 μB in PBEsol and 0.4 μB in RPBE."]}, "run_times": ["r²SCAN+rVV10 relaxation of a bulk metal in the DFT code (1 atoms): 7 s on 8 vCPUs (AMD EPYC).", "r²SCAN+rVV10 relaxation of a clean slab (64 atoms): 89 s on 16 vCPUs (AMD EPYC).", "search for sites and paths on the learned potential PET-MAD-S v1.6.0 (65 atoms): 1,204 s on 8 vCPUs (Intel Xeon).", "r²SCAN+rVV10 single points that steer the search in the DFT code, 21 runs (65 atoms): 50 to 173 s each on 16 vCPUs (AMD EPYC, AMD EPYC 9755, Intel Xeon, Intel Xeon 6975P-C, Intel Xeon Platinum 8488C).", "search for sites and paths on the learned potential PET-MAD-S v1.6.0, corrected to the DFT points so far, 4 runs (65 atoms): 758 to 1,458 s each on 16 vCPUs (AMD EPYC, Intel Xeon).", "search for sites and paths on the learned potential PET-MAD-S v1.6.0, corrected to the DFT points so far, 9 runs (65 atoms): 576 to 4,885 s each on 8 vCPUs (AMD EPYC, Intel Xeon).", "r²SCAN+rVV10 points that settle a minimum, and its search for lower states, in the DFT code, 4 runs (65 atoms): 212 to 374 s each on 16 vCPUs (AMD EPYC, Intel Xeon).", "r²SCAN+rVV10 points that settle a saddle, and its search for lower states, in the DFT code, 6 runs (65 atoms): 197 to 1,406 s each on 16 vCPUs (AMD EPYC, Intel Xeon).", "r²SCAN+rVV10 single point of a clean slab, with the search for lower states, in the DFT code (64 atoms): 158 s on 16 vCPUs (AMD EPYC).", "r²SCAN+rVV10 states of a free atom in the DFT code (1 atoms): 25 s on 8 vCPUs (AMD EPYC).", "PBEsol relaxation of a bulk metal in the DFT code (1 atoms): 5 s on 8 vCPUs (AMD EPYC).", "PBEsol relaxation of a clean slab, 2 runs (64 atoms): 20 to 124 s each on 16 vCPUs (AMD EPYC, Intel Xeon).", "PBEsol single point of a clean slab, with the search for lower states, in the DFT code (64 atoms): 87 s on 16 vCPUs (AMD EPYC).", "PBEsol states of a free atom in the DFT code (1 atoms): 10 s on 8 vCPUs (AMD EPYC).", "PBEsol points that settle a minimum, and its search for lower states, in the DFT code, 2 runs (65 atoms): 164 to 234 s each on 16 vCPUs (AMD EPYC).", "PBEsol points that settle a saddle, and its search for lower states, in the DFT code, 4 runs (65 atoms): 308 to 897 s each on 16 vCPUs (AMD EPYC, Intel Xeon).", "RPBE relaxation of a bulk metal in the DFT code (1 atoms): 6 s on 8 vCPUs (AMD EPYC).", "RPBE relaxation of a clean slab, 2 runs (64 atoms): 28 to 67 s each on 16 vCPUs (AMD EPYC, Intel Xeon).", "RPBE single point of a clean slab, with the search for lower states, in the DFT code (64 atoms): 84 s on 16 vCPUs (AMD EPYC).", "RPBE states of a free atom in the DFT code (1 atoms): 9 s on 8 vCPUs (AMD EPYC).", "RPBE points that settle a minimum, and its search for lower states, in the DFT code, 6 runs (65 atoms): 176 to 1,106 s each on 16 vCPUs (AMD EPYC, Intel Xeon).", "RPBE points that settle a saddle, and its search for lower states, in the DFT code, 7 runs (65 atoms): 108 to 478 s each on 16 vCPUs (AMD EPYC, Intel Xeon).", "RPBE single points that steer the search in the DFT code, 11 runs (65 atoms): 25 to 212 s each on 16 vCPUs (AMD EPYC, Intel Xeon, Intel Xeon 6975P-C).", "RPBE single points that steer the search in the DFT code (65 atoms): 11 s on one H100.", "RPBE points that settle a saddle, and its search for lower states, in the DFT code (65 atoms): 37 s on one H100."]}